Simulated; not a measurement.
{"material": "La₃Sn₇ on AlGaN₂(10-10)", "family": "contacts to nitride semiconductors", "design": {"semiconductor": "AlGaN2", "face": "(10-10)", "contact": "La3Sn7"}, "name": "La₃Sn₇ on AlGaN₂(10-10)", "semiconductor": "AlGaN2", "semiconductor_face": "(10-10)", "contact": "La3Sn7", "contact_structure": "relaxed from COD 1563210", "contact_space_group": "Cmmm", "spin": "none, so any magnetic order is left out", "terminating_element": null, "segregated_element": null, "method": "Periodic cells of alternating semiconductor and contact, each with two interfaces and its own orientation of the contact, which takes the strain. The learned potential PET-MAD chose each cell's endings and arrangement. Our DFT code then relaxed all but the semiconductor's middle in r²SCAN (PAW, 480 eV). A barrier joins r²SCAN's Fermi level to the bulk's HSE06 band edges through the electrostatic potential in that middle, with spin–orbit coupling in the valence edge. It is the named face's, and the interface energy is the mean of that face's and the opposite one's. The interface energy is against the bulk semiconductor and the strained contact, whose strain energy is the learned potential's, at the chemical potentials given, which are in the middle of any range that is left free, and against the pure element for any added atoms. That with no reservoir has each cell at the potentials that favour it least, of those that the two crystals allow with the difference between the two mixed elements held as given. A relaxation has settled once its forces are under 0.12 eV/Å and the next step promises under 0.03 eV, or once they are under 0.35 eV/Å and two steps have gained under 0.03 eV.", "check_against_measurements": {"summary": "This method failed its comparison with measurements on such contacts. Against published electron barriers of 13 contacts on GaN and AlN, it was 1.16 eV off (root mean square), though studies of n-type and p-type layers differ by more than that among themselves. Within one study, the difference between two contacts was 1.00 eV off, which is worse than the 0.42 eV of predicting none. AlGaN₂, BN, most compounds and interface energies are unchecked. That comparison came before the search was made to favour stoichiometric faces, and a rerun of most of its cases was still worse than predicting none. The calculated gaps of GaN and AlN are 3.15 and 5.61 eV, against a measured 3.43 (Liu et al., MRS Proceedings) and 6.02 (Physical Review B 82, 075208, 2010). So these values are this method's, and aren't known to be a real contact's.", "properties": {}}, "notes": ["with one cell, the barrier is that of the arrangement found, and another search could give a different one", "this face is nonpolar, but the ordered crystal's two sides differ, so the barrier is one side's, and is rough, as the potential's slope in the semiconductor's middle is followed in a straight line to the face", "every interface is clean and at 0 K; the search lets the outer 3 to 4 Å of each crystal mix, which for a reactive metal can take up most or all of the contact, as that may be only 11 Å thick", "the search is short and can miss the lowest arrangement, and the barriers have no image lowering or band bending", "the k-mesh is shifted to leave out the zone's centre, so states at a band's very edge aren't sampled; a negative barrier means that the Fermi level lies in the band, and its size is rough", "VASP supplied the band edges' small steps from the k-mesh to the true extrema, and the spin–orbit shift", "the two mixed elements' chemical potentials differ as the energies of formation of AlN and GaN do, or as nearly as the contact allows", "in choosing the cells, any more or less N than a stoichiometric face has was priced at whichever end of the semiconductor's range of chemical potentials favours it least", "AlGaN₂ is an ordered crystal, which stands for the alloy with equal parts"], "electron_barrier_eV": 2.15, "hole_barrier_eV": 2.04, "hse06_band_gap_eV": 4.18, "interface_energy_J_per_m2": 0.97, "interface_energy_with_no_reservoir_J_per_m2": 1.67, "values_are": "means over the cells", "cells_without_a_result": 0, "barrier_standard_error_eV": 0.27, "barrier_standard_error_is": "from the 0.27 eV by which such a contact's cells usually scatter", "chemical_potentials_against_the_elements_eV": {"Al": -2.6, "Ga": -0.65, "N": -0.65, "La": -1.26, "Sn": -0.54}, "cells": [{"contact_face": "(010)", "contact_strains_percent": [3.9, -4.2], "area_angstrom2": 64.1, "formula": "Al35Ga35La15N72Sn27", "electron_barrier_eV": 2.15, "hole_barrier_eV": 2.04, "interface_energy_J_per_m2": 0.97, "rough_electron_barrier_at_the_opposite_face_eV": 1.72, "k_mesh": [4, 4, 1], "largest_force_eV_per_angstrom": 0.112, "relaxation_settled": true, "thickest_mixed_layer_angstrom": 0.0, "contact_atoms": 42, "contact_atoms_over_3.6_angstrom_from_the_semiconductors": 30, "structure_from_the_learned_potential": {"lattice_angstrom": [[-6.291, 0.0, 0.0], [-3.145, -10.195, 0.0], [-1.676, -0.811, 43.556]], "species": ["Sn", "Sn", "Sn", "Sn", "Sn", "Sn", "La", "La", "La", "N", "N", "N", "N", "Al", "Al", "Al", "Ga", "Ga", "N", "N", "N", "Ga", "N", "Ga", "N", "Al", "N", "Al", "Al", "N", "N", "Al", "N", "N", "N", "N", "Ga", "Ga", "Ga", "Ga", "Al", "N", "Al", "N", "Al", "N", "Al", "N", "Ga", "N", "Ga", "N", "Ga", "N", "Ga", "N", "Al", "N", "Al", "N", "Al", "N", "Al", "N", "Ga", "N", "Ga", "N", "Ga", "N", "Ga", "N", "Al", "N", "Al", "N", "Al", "N", "Al", "N", "Ga", "N", "Ga", "N", "Ga", "N", "Ga", "N", "Al", "N", "Al", "N", "Al", "N", "Al", "N", "Ga", "N", "Ga", "N", "Ga", "N", "Ga", "N", "Al", "N", "Al", "N", "Al", "N", "Al", "N", "Ga", "N", "Ga", "N", "Ga", "N", "Ga", "N", "Al", "Al", "Al", "Al", "N", "N", "N", "N", "N", "N", "Ga", "Ga", "N", "N", "Ga", "Ga", "Al", "Al", "N", "Al", "N", "Al", "N", "N", "Ga", "Ga", "N", "N", "N", "Ga", "N", "La", "La", "La", "Sn", "Sn", "Sn", "Sn", "Sn", "Sn", "La", "La", "La", "Sn", "Sn", "Sn", "Sn", "Sn", "Sn", "Sn", "Sn", "Sn", "La", "La", "La", "Sn", "Sn", "Sn", "Sn", "Sn", "Sn", "La", "La", "La"], "cartesian_positions_angstrom": [[-6.791, -3.264, -16.46], [-3.65, 0.031, -16.13], [-3.635, -6.631, -15.737], [-2.059, -1.726, -14.423], [-5.779, -5.028, -14.283], [-8.315, -8.771, -13.986], [-5.183, -1.869, -13.501], [-5.158, -8.174, -13.26], [-2.991, -5.009, -12.191], [-3.24, -7.277, -11.555], [-3.216, -1.991, -11.414], [-6.27, -7.048, -11.379], [-6.25, -1.806, -11.38], [-6.286, 0.039, -11.184], [-6.184, -5.215, -11.184], [-3.213, -0.197, -11.087], [-7.903, -7.656, -10.551], [-1.543, -2.54, -10.538], [-1.423, -4.477, -10.476], [-4.783, -9.629, -10.459], [-4.679, -4.526, -10.431], [-4.742, -2.603, -10.39], [-7.865, -9.617, -10.358], [-4.705, -7.621, -10.364], [-7.878, -6.986, -8.701], [-7.847, -5.082, -8.661], [-1.577, -1.894, -8.677], [-4.685, -5.084, -8.615], [-1.586, -0.016, -8.57], [-4.725, -1.893, -8.607], [-4.716, -6.981, -8.595], [-4.732, -0.007, -8.54], [-3.118, -4.516, -7.729], [-6.28, -4.527, -7.72], [-3.165, -9.608, -7.709], [-6.296, -9.61, -7.704], [-6.318, -7.636, -7.728], [-3.134, -2.559, -7.722], [-3.127, -7.636, -7.713], [-6.308, -2.569, -7.716], [-3.139, -5.086, -5.898], [-3.142, -6.982, -5.909], [-6.29, -5.091, -5.897], [-6.296, -6.987, -5.915], [-3.15, -10.19, -5.88], [-6.295, -1.886, -5.913], [-6.289, -10.189, -5.88], [-3.143, -1.887, -5.914], [-4.718, -7.645, -4.994], [-4.718, -9.611, -4.994], [-7.864, -7.645, -4.994], [-7.864, -9.611, -4.994], [-1.573, -2.548, -4.994], [-1.573, -4.514, -4.994], [-4.718, -2.548, -4.994], [-4.718, -4.514, -4.994], [-1.573, -5.086, -3.178], [-7.864, -6.978, -3.178], [-4.718, -5.086, -3.178], [-4.718, -6.978, -3.178], [-7.864, -10.184, -3.178], [-4.718, -1.881, -3.178], [-4.718, -10.184, -3.178], [-1.573, -1.881, -3.178], [-3.145, -7.645, -2.27], [-3.145, -9.611, -2.27], [-6.291, -7.645, -2.27], [-6.291, -9.611, -2.27], [-6.291, -2.548, -2.27], [-6.291, -4.514, -2.27], [-3.145, -2.548, -2.27], [-3.145, -4.514, -2.27], [-6.291, -5.086, -0.454], [-6.291, -6.978, -0.454], [-3.145, -5.086, -0.454], [-3.145, -6.978, -0.454], [-6.291, -10.184, -0.454], [-3.145, -1.881, -0.454], [-3.145, -10.184, -0.454], [-6.291, -1.881, -0.454], [-7.864, -7.645, 0.454], [-7.864, -9.611, 0.454], [-4.718, -7.645, 0.454], [-4.718, -9.611, 0.454], [-4.718, -2.548, 0.454], [-4.718, -4.514, 0.454], [-1.573, -2.548, 0.454], [-1.573, -4.514, 0.454], [-4.718, -5.086, 2.27], [-4.718, -6.978, 2.27], [-1.573, -5.086, 2.27], [-7.864, -6.978, 2.27], [-4.718, -10.184, 2.27], [-1.573, -1.881, 2.27], [-7.864, -10.184, 2.27], [-4.718, -1.881, 2.27], [-6.291, -7.645, 3.178], [-6.291, -9.611, 3.178], [-3.145, -7.645, 3.178], [-3.145, -9.611, 3.178], [-3.145, -2.548, 3.178], [-3.145, -4.514, 3.178], [-6.291, -2.548, 3.178], [-6.291, -4.514, 3.178], [-3.145, -5.086, 4.994], [-3.145, -6.978, 4.994], [-6.291, -5.086, 4.994], [-6.291, -6.978, 4.994], [-3.145, -10.184, 4.994], [-6.291, -1.881, 4.994], [-6.291, -10.184, 4.994], [-3.145, -1.881, 4.994], [-4.717, -7.643, 5.892], [-4.715, -9.606, 5.902], [-7.867, -7.644, 5.893], [-7.868, -9.606, 5.899], [-1.568, -2.542, 5.904], [-1.569, -4.508, 5.896], [-4.719, -2.548, 5.904], [-4.724, -4.512, 5.901], [-4.727, -0.0, 7.698], [-7.851, -5.069, 7.7], [-1.561, 0.011, 7.707], [-4.737, -5.069, 7.711], [-4.712, -1.891, 7.73], [-4.722, -6.971, 7.724], [-7.88, -6.97, 7.73], [-1.548, -1.879, 7.74], [-3.143, -4.502, 8.563], [-6.297, -9.609, 8.571], [-6.301, -7.653, 8.584], [-3.158, -7.656, 8.605], [-3.142, -9.604, 8.633], [-6.302, -4.508, 8.648], [-3.117, -2.535, 8.635], [-6.282, -2.541, 8.678], [-3.118, -5.047, 10.335], [-3.16, -0.024, 10.35], [-6.286, -6.984, 10.424], [-6.252, 0.024, 10.47], [-3.098, -1.885, 10.472], [-6.328, -5.085, 10.491], [-6.176, -1.85, 10.511], [-3.211, -6.971, 10.529], [-4.625, -2.642, 11.245], [-4.782, -7.83, 11.242], [-4.767, -9.704, 11.28], [-4.689, -4.542, 11.273], [-7.817, -9.518, 11.302], [-7.867, -7.575, 11.308], [-1.64, -4.618, 11.378], [-1.45, -2.427, 12.17], [-3.671, -5.635, 13.213], [-6.866, -9.478, 13.482], [-6.83, -6.112, 13.969], [-4.244, -2.459, 14.291], [-3.742, -9.241, 14.353], [-2.174, -4.078, 15.746], [-5.336, -7.56, 16.125], [-5.332, -0.666, 16.394], [-5.404, -4.174, 16.862], [-2.182, -0.819, 16.934], [-8.482, -7.455, 16.953], [-3.792, -2.522, 19.276], [-3.801, -9.22, 19.276], [-6.926, -5.79, 19.332], [-3.803, -5.795, 19.316], [-6.924, -2.51, 19.328], [-6.925, -9.257, 19.254], [-2.22, -4.153, 21.8], [-5.376, -0.746, 21.705], [-5.356, -7.549, 21.778], [-8.5, -7.556, 21.712], [-5.365, -4.142, 21.844], [-2.232, -0.759, 21.733], [-3.762, -5.919, 24.21], [-6.935, -2.416, 24.26], [-6.946, -9.23, 24.215], [-6.933, -5.939, 24.256], [-3.791, -2.382, 24.245], [-3.788, -9.225, 24.193], [-8.546, -7.586, 26.682], [-5.331, -4.214, 26.564], [-2.188, -0.654, 26.608]]}, "structure_relaxed_in_r2scan": {"lattice_angstrom": [[-6.291, 0.0, 0.0], [-3.145, -10.195, 0.0], [-1.623, -0.958, 43.781]], "species": ["Sn", "Sn", "Sn", "Sn", "Sn", "Sn", "La", "La", "La", "N", "N", "N", "N", "Al", "Al", "Al", "Ga", "Ga", "N", "N", "N", "Ga", "N", "Ga", "N", "Al", "N", "Al", "Al", "N", "N", "Al", "N", "N", "N", "N", "Ga", "Ga", "Ga", "Ga", "Al", "N", "Al", "N", "Al", "N", "Al", "N", "Ga", "N", "Ga", "N", "Ga", "N", "Ga", "N", "Al", "N", "Al", "N", "Al", "N", "Al", "N", "Ga", "N", "Ga", "N", "Ga", "N", "Ga", "N", "Al", "N", "Al", "N", "Al", "N", "Al", "N", "Ga", "N", "Ga", "N", "Ga", "N", "Ga", "N", "Al", "N", "Al", "N", "Al", "N", "Al", "N", "Ga", "N", "Ga", "N", "Ga", "N", "Ga", "N", "Al", "N", "Al", "N", "Al", "N", "Al", "N", "Ga", "N", "Ga", "N", "Ga", "N", "Ga", "N", "Al", "Al", "Al", "Al", "N", "N", "N", "N", "N", "N", "Ga", "Ga", "N", "N", "Ga", "Ga", "Al", "Al", "N", "Al", "N", "Al", "N", "N", "Ga", "Ga", "N", "N", "N", "Ga", "N", "La", "La", "La", "Sn", "Sn", "Sn", "Sn", "Sn", "Sn", "La", "La", "La", "Sn", "Sn", "Sn", "Sn", "Sn", "Sn", "Sn", "Sn", "Sn", "La", "La", "La", "Sn", "Sn", "Sn", "Sn", "Sn", "Sn", "La", "La", "La"], "cartesian_positions_angstrom": [[-6.872, -3.072, -16.302], [-3.686, 0.247, -16.263], [-3.713, -6.52, -15.869], [-2.035, -1.219, -14.41], [-5.675, -4.878, -14.298], [-8.405, -8.606, -14.183], [-5.125, -1.708, -13.523], [-5.249, -8.078, -13.333], [-2.992, -4.99, -12.19], [-3.243, -7.23, -11.52], [-3.219, -2.008, -11.407], [-6.271, -7.034, -11.363], [-6.246, -1.793, -11.386], [-6.293, 0.044, -11.151], [-6.179, -5.197, -11.21], [-3.186, -0.169, -11.231], [-7.906, -7.656, -10.557], [-1.548, -2.527, -10.549], [-1.415, -4.47, -10.472], [-4.779, -9.624, -10.429], [-4.684, -4.523, -10.416], [-4.739, -2.593, -10.404], [-7.844, -9.622, -10.369], [-4.708, -7.622, -10.373], [-7.877, -6.987, -8.689], [-7.846, -5.083, -8.672], [-1.574, -1.897, -8.665], [-4.687, -5.085, -8.623], [-1.592, -0.013, -8.585], [-4.725, -1.895, -8.595], [-4.716, -6.982, -8.586], [-4.719, -0.008, -8.565], [-3.116, -4.516, -7.725], [-6.28, -4.526, -7.713], [-3.158, -9.61, -7.709], [-6.295, -9.608, -7.695], [-6.317, -7.638, -7.732], [-3.134, -2.561, -7.728], [-3.128, -7.64, -7.72], [-6.306, -2.57, -7.722], [-3.139, -5.087, -5.906], [-3.142, -6.984, -5.903], [-6.291, -5.091, -5.904], [-6.296, -6.988, -5.908], [-3.149, -10.19, -5.893], [-6.295, -1.888, -5.905], [-6.29, -10.19, -5.887], [-3.142, -1.888, -5.907], [-4.718, -7.645, -4.994], [-4.718, -9.611, -4.994], [-7.864, -7.645, -4.994], [-7.864, -9.611, -4.994], [-1.573, -2.548, -4.994], [-1.573, -4.514, -4.994], [-4.718, -2.548, -4.994], [-4.718, -4.514, -4.994], [-1.573, -5.086, -3.178], [-7.864, -6.978, -3.178], [-4.718, -5.086, -3.178], [-4.718, -6.978, -3.178], [-7.864, -10.184, -3.178], [-4.718, -1.881, -3.178], [-4.718, -10.184, -3.178], [-1.573, -1.881, -3.178], [-3.145, -7.645, -2.27], [-3.145, -9.611, -2.27], [-6.291, -7.645, -2.27], [-6.291, -9.611, -2.27], [-6.291, -2.548, -2.27], [-6.291, -4.514, -2.27], [-3.145, -2.548, -2.27], [-3.145, -4.514, -2.27], [-6.291, -5.086, -0.454], [-6.291, -6.978, -0.454], [-3.145, -5.086, -0.454], [-3.145, -6.978, -0.454], [-6.291, -10.184, -0.454], [-3.145, -1.881, -0.454], [-3.145, -10.184, -0.454], [-6.291, -1.881, -0.454], [-7.864, -7.645, 0.454], [-7.864, -9.611, 0.454], [-4.718, -7.645, 0.454], [-4.718, -9.611, 0.454], [-4.718, -2.548, 0.454], [-4.718, -4.514, 0.454], [-1.573, -2.548, 0.454], [-1.573, -4.514, 0.454], [-4.718, -5.086, 2.27], [-4.718, -6.978, 2.27], [-1.573, -5.086, 2.27], [-7.864, -6.978, 2.27], [-4.718, -10.184, 2.27], [-1.573, -1.881, 2.27], [-7.864, -10.184, 2.27], [-4.718, -1.881, 2.27], [-6.291, -7.645, 3.178], [-6.291, -9.611, 3.178], [-3.145, -7.645, 3.178], [-3.145, -9.611, 3.178], [-3.145, -2.548, 3.178], [-3.145, -4.514, 3.178], [-6.291, -2.548, 3.178], [-6.291, -4.514, 3.178], [-3.145, -5.086, 4.994], [-3.145, -6.978, 4.994], [-6.291, -5.086, 4.994], [-6.291, -6.978, 4.994], [-3.145, -10.184, 4.994], [-6.291, -1.881, 4.994], [-6.291, -10.184, 4.994], [-3.145, -1.881, 4.994], [-4.717, -7.647, 5.898], [-4.715, -9.607, 5.893], [-7.867, -7.646, 5.904], [-7.868, -9.605, 5.89], [-1.568, -2.544, 5.913], [-1.569, -4.508, 5.887], [-4.719, -2.549, 5.91], [-4.723, -4.51, 5.888], [-4.73, -0.001, 7.702], [-7.852, -5.076, 7.7], [-1.562, 0.007, 7.71], [-4.737, -5.073, 7.706], [-4.713, -1.892, 7.722], [-4.72, -6.975, 7.713], [-7.878, -6.977, 7.727], [-1.546, -1.882, 7.736], [-3.145, -4.5, 8.544], [-6.297, -9.61, 8.556], [-6.291, -7.657, 8.599], [-3.165, -7.658, 8.622], [-3.145, -9.604, 8.625], [-6.299, -4.508, 8.626], [-3.122, -2.542, 8.64], [-6.277, -2.547, 8.688], [-3.121, -5.045, 10.324], [-3.157, -0.026, 10.343], [-6.265, -6.988, 10.415], [-6.271, 0.029, 10.48], [-3.103, -1.89, 10.452], [-6.329, -5.09, 10.477], [-6.16, -1.848, 10.501], [-3.215, -6.967, 10.497], [-4.614, -2.633, 11.294], [-4.765, -7.816, 11.37], [-4.783, -9.722, 11.279], [-4.695, -4.537, 11.244], [-7.818, -9.517, 11.285], [-7.87, -7.583, 11.235], [-1.64, -4.592, 11.329], [-1.435, -2.446, 12.158], [-3.741, -5.598, 13.215], [-6.706, -9.394, 13.413], [-6.897, -6.089, 14.1], [-4.137, -2.377, 14.294], [-3.629, -8.973, 14.394], [-2.191, -4.085, 15.819], [-5.322, -7.463, 16.178], [-5.329, -0.6, 16.302], [-5.385, -4.098, 16.972], [-2.152, -0.782, 16.951], [-8.46, -7.418, 17.101], [-3.795, -2.401, 19.333], [-3.856, -9.173, 19.381], [-6.98, -5.648, 19.435], [-3.814, -5.75, 19.422], [-6.952, -2.44, 19.379], [-6.975, -9.355, 19.357], [-2.198, -4.144, 21.941], [-5.362, -0.704, 21.763], [-5.35, -7.512, 21.833], [-8.48, -7.501, 21.799], [-5.329, -4.086, 21.891], [-2.202, -0.774, 21.873], [-3.808, -5.876, 24.315], [-6.968, -2.521, 24.353], [-6.996, -9.224, 24.282], [-6.955, -5.807, 24.364], [-3.838, -2.349, 24.35], [-3.859, -9.075, 24.266], [-8.531, -7.519, 26.745], [-5.304, -4.185, 26.732], [-2.163, -0.636, 26.632]]}}], "notes_on_the_results": {"notes": ["the search could add or remove atoms at the chemical potentials given, as if from a reservoir, and the interface energy includes what that gained; had the two crystals been their only source, with pure elements left over or the alloy's proportions shifted, the same cells would give 1.67 J/m², or less if those elements reacted in turn"]}, "run_times": ["structure search with the learned potential PET-MAD (184 atoms): 652 s on 16 vCPUs (Intel Xeon).", "r²SCAN relaxation in our DFT code (184 atoms): 389 s on 16 vCPUs (Intel Xeon).", "r²SCAN single point in our DFT code (184 atoms): 2,243 s on 16 vCPUs (Intel Xeon)."]}